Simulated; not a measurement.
{"formula": "KPuO2(CO3)", "space_group": "P6_3/mmc", "property": "electronic permittivity and Born charges", "method": {"name": "HSE06 perturbation theory, with the ions held, on the structure from r²SCAN, in its magnetic order and averaged over that order's domains", "program": "dft", "known_error": "In our tests of HSE06 on 15 magnetic insulators, beside four in which it gave no value or didn't finish, the electronic permittivity was typically 6% from the measured one, and no crystal's mean error was much over 10%, except in two compounds of Eu, whose values were 20 and 51% too high."}, "notes": ["The indices and the reflectance, at normal incidence, hold well below the gap and above the vibrations, and the polarisability is by Clausius and Mossotti's relation. A single permittivity is a mean over directions, and the single index and the reflectance follow from the mean electronic permittivity. The principal indices are listed lowest first, and the birefringence is their spread.", "Tensors have x along a and y in the plane of a and b, and a Born tensor is that of the atom at its site's listed position, with a row for each direction of the field. An element's sites are numbered in the structure's order.", "The structure's stability wasn't tested in HSE06.", "The values leave out spin–orbit coupling.", "The remaining notes are on the crystal's structure and ground state.", "A partly filled 5f shell has several states in r²SCAN, and a calculation can end in one that is up to 0.1 eV per atom above the lowest, with another gap and another ranking of the magnetic orders.", "r²SCAN puts the filled 5f levels of plutonium too high and the empty ones too low, so the real gap may be much wider than r²SCAN's, as it was by 1.5 to 2 eV in our tests of three dioxides.", "With spin–orbit coupling a gap in r²SCAN is usually too narrow, so it needn't be nearer the real one than the gap without.", "r²SCAN can choose the wrong magnetic order, or give one to a crystal that really has none."], "caution": "The crystal's structure or ground state is in some doubt; see the notes after the results.", "structure": {"cell": {"a": 5.093, "c": 9.94}, "sites": [["K", "2a", 0, 0, 0], ["Pu", "2c", "1/3", "2/3", 0.25], ["C", "2d", "1/3", "2/3", 0.75], ["O", "4f", "1/3", "2/3", 0.0692], ["O", "6h", 0.8122, 0.6244, 0.25]], "relaxed_in": "r²SCAN", "starting_structure": "a measured one from the Crystallography Open Database"}, "values": {"electronic_permittivity": 2.8, "refractive_index": 1.67, "principal_refractive_indices": [1.661, 1.661, 1.697], "birefringence": 0.035, "reflectance_below_the_gap": 0.063, "electronic_polarisability_Å3_per_formula_unit": 9.99, "electronic_permittivity_tensor": [[2.76, 0, 0], [0, 2.76, 0], [0, 0, 2.88]], "born_charges_e": [{"site": "K", "mean": 1.27, "tensor": [[1.25, 0, 0], [0, 1.25, 0], [0, 0, 1.32]]}, {"site": "Pu", "mean": 3.89, "tensor": [[3.2, 0, 0], [0, 3.2, 0], [0, 0, 5.26]]}, {"site": "C", "mean": 2.12, "tensor": [[2.88, 0, 0], [0, 2.88, 0], [0, 0, 0.58]]}, {"site": "O1", "mean": -1.35, "tensor": [[-0.63, 0, 0], [0, -0.63, 0], [0, 0, -2.78]]}, {"site": "O2", "mean": -1.53, "tensor": [[-1.92, 0, 0], [0, -2.13, 0], [0, 0, -0.54]]}]}, "ground_state": {"method": "r²SCAN", "program": "dft", "energy_above_hull_meV_per_atom": 0, "magnetic_order": "antiferromagnetic"}, "notes_on_the_results": {"notes": ["The remaining notes are on the crystal's structure and ground state.", "The ground state's moments on plutonium are the spins alone, without the orbital moments that spin–orbit coupling brings. The real moments on plutonium, and their order, may be quite different, or they may vanish."]}, "run_times": {"this_property": ["HSE06 single point (32 atoms, 12 k-points, spin-polarised): 4.6 min on 16 vCPUs (AMD EPYC).", "HSE06 DFPT permittivity and Born charges with their ground state (32 atoms, 12 k-points, spin-polarised): 30 min on 32 vCPUs (Intel Xeon).", "Together these used 17 vCPU-hours."]}}